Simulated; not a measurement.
{"reaction": "Ba(acac)2 + H2O → Ba(OH)(acac) + Hacac", "what": "Exchange of acac in bis(acetylacetonato)barium with H2O, in the gas", "ligands": {"acac": "acetylacetonato", "OH": "hydroxo"}, "about": "Each species is calculated as one uncharged molecule in vacuum, in its lowest form found, whatever its form in a real solid, liquid or vapour. Molecules are chosen to fill series, and some have never been made.", "series": ["Exchange of acac in M(acac)2 with H2O, in the gas", "Exchange of X in BaX2 with H2O, in the gas"], "method": {"program": "The DFT code, in Gaussian basis sets, with all electrons and scalar relativity (X2C).", "structures": "Shapes, conformers and spins were searched with the learned potential OrbMol-v2. The lowest few of each spin were then relaxed in PBE0-D3(BJ), which also gave the harmonic vibrations. That used x2c-TZVPPall on C and H, and the energies' basis on other atoms.", "energies": "Single points on those structures, each with a search for lower electronic states, in x2c-TZVPPall (quadruple zeta from K on) with added diffuse functions, and with no counterpoise correction. Open shells are unrestricted, and so is a singlet where that lowers it. Each species has the spin that is lowest in ωB97M-V, which is the main method. ωB97M(2) is a double hybrid.", "CCSD(T)": "On restricted Hartree–Fock orbitals, in x2c-TZVPPall, plus MP2's change on going to x2c-QZVPPall with added diffuse functions. Hf to Hg instead have cc-pwCVTZ-PP and cc-pwCVQZ-PP, with core potentials. The valence is correlated, with any shells just under it, and the rest is frozen. It isn't extrapolated to a complete basis.", "thermal_terms": "An ideal gas at 1 bar, of rigid rotors with PBE0-D3(BJ)'s unscaled harmonic vibrations. The entropy of modes under about 100 cm⁻¹ is damped by Grimme's formula. Only one conformer counts, so entropies and free energies of floppy molecules are rough. All the methods share these terms, and the spin–orbit shift.", "charges_and_bond_orders": "Intrinsic charges and spin populations come from the DFT code's own form of intrinsic atomic orbitals, and bond orders are Wiberg–Mayer indices in similar orbitals.", "spin_orbit_coupling": "Its shift is that of self-consistent two-component PBE0, in a triple-zeta basis with spin–orbit core potentials on heavy atoms. A light degenerate radical has its first-order lowering instead, and a free F, Cl or Br atom has its hydride's shift plus that lowering (an atom's from the DFT code's built-in PBE atom)."}, "check_against_measurements": "This reaction counts as unchecked, as the check had too few cases like it. On 30 measured exchange enthalpies (nearly all the mean, per ligand, of replacing all of a centre's halides, methyls or hydrides with HF or water), ωB97M-V is off by a mean of 5 kJ/mol (11%), and passes the marks that were set beforehand.", "check_of_the_search": "Of 139 random reactions that were searched again, with 2.5 times the effort and other random starts, 0 of 263 species and 2 of 32 saddles came out over 4 kJ/mol lower. The largest fall in a barrier was 41 kJ/mol (13%). The reaction enthalpies moved by a mean of 0.1 kJ/mol (0.04%). That leaves out 1 whose repeat hadn't ended.", "products_less_reactants": {"enthalpy_at_298_K_kJ_per_mol": {"ωB97M-V": 105.9, "PBE0-D3(BJ)": 99.6, "r²SCAN-D4": 97.2, "ωB97M(2)": 105.8, "CCSD(T)": 107.7}, "agreement": "The 5 values agree on its sign. They span 10 kJ/mol, or 10% of ωB97M-V's.", "its_parts_kJ_per_mol": {"ωB97M-V electronic energy": 106.7, "spin–orbit shift": -0.2, "PBE0-D3(BJ) zero-point energy": 4.9, "heating to 298 K": -5.6}, "PBE0-D3(BJ)_entropy_at_298_K_J_per_mol_K": 44, "ωB97M-V_Gibbs_energy_at_1_bar_kJ_per_mol": {"298 K": 93, "500 K": 82, "700 K": 70}, "D3(BJ)_dispersion's_part_of_PBE0's_value_kJ_per_mol": 4.4}, "barrier": {"path": "One step, in the reactant's spin, in which one molecule of the co-reactant binds to the centre, and passes a hydrogen to the leaving ligand's donor atom. No other mechanism was searched, and one may be faster. Any complex of the two reactants isn't calculated here. Where a Lewis acid meets a base such as NH3 or H2O, the barrier from their complex can be higher by 100 kJ/mol or more.", "no_result": "In 32 tries the learned potential OrbMol-v2 found no saddle point that joins these reactants and products. That doesn't show that there is none."}, "species": [{"species": "Ba(acac)2", "name": "bis(acetylacetonato)barium", "formula": "C10H14BaO4", "spin": "singlet", "starts_relaxed": {"by the learned potential": 32, "by DFT, until clearly higher": 2}, "in_PBE0-D3(BJ)": {"bonds_to_the_centre": [{"ligand": "acac", "count": 2, "binds": "by 2 of its 2 possible donor atoms", "distances_Å": {"Ba–O": [2.534, 2.535]}, "sum_of_those_bonds'_orders": 0.25, "ligand's_intrinsic_charge_e": -0.94}], "angles_degrees": {"O–Ba–O": [70, 132]}, "centre's_charge_e": {"intrinsic": 1.89, "Bader": 1.71}, "dipole_moment_D": 0.02, "highest_filled_level_eV": -6.23, "orbital_gap_eV": 5.19, "zero_point_energy_kJ_per_mol": 584.9, "entropy_at_298_K_J_per_mol_K": 600, "strongest_harmonic_infrared_bands_[cm⁻¹,km/mol]": [[1450, 542], [1471, 178], [1512, 702], [1562, 742], [1651, 1538]], "atoms_Å": "Ba 0.000 0.000 0.000; C -4.272 2.265 -0.592; C -3.187 1.271 -0.911; O -2.175 1.291 -0.161; C -3.381 0.411 -2.004; C -2.494 -0.578 -2.460; C -2.900 -1.396 -3.658; O -1.373 -0.851 -1.953; H -4.615 2.099 0.432; H -5.120 2.204 -1.271; H -3.852 3.272 -0.627; H -4.308 0.521 -2.550; H -3.874 -1.117 -4.054; H -2.911 -2.451 -3.379; H -2.145 -1.280 -4.438; C 4.674 1.217 0.632; C 3.390 0.490 0.932; O 2.413 0.751 0.179; C 3.378 -0.411 2.010; C 2.288 -1.181 2.446; C 2.491 -2.089 3.629; O 1.137 -1.184 1.932; H 4.492 2.293 0.684; H 4.977 0.995 -0.393; H 5.482 0.955 1.312; H 4.302 -0.523 2.559; H 3.501 -2.044 4.033; H 1.777 -1.818 4.410; H 2.264 -3.115 3.333"}}, {"species": "H2O", "name": "water", "formula": "H2O", "smiles": "O", "spin": "singlet"}, {"species": "Ba(OH)(acac)", "name": "(acetylacetonato)(hydroxo)barium", "formula": "C5H8BaO3", "spin": "singlet", "starts_relaxed": {"by the learned potential": 32, "by DFT, until clearly higher": 1}, "in_PBE0-D3(BJ)": {"bonds_to_the_centre": [{"ligand": "OH", "count": 1, "distances_Å": {"Ba–O": 2.246}, "bond_order": 0.35, "relaxed_force_constant_N_per_m": 181, "ligand's_intrinsic_charge_e": -0.98}, {"ligand": "acac", "count": 1, "binds": "by 2 of its 2 possible donor atoms", "distances_Å": {"Ba–O": [2.522, 2.523]}, "sum_of_those_bonds'_orders": 0.27, "ligand's_intrinsic_charge_e": -0.94}], "angles_degrees": {"O–Ba–O": [70, 120]}, "centre's_charge_e": {"intrinsic": 1.92, "Bader": 1.65}, "dipole_moment_D": 3.57, "highest_filled_level_eV": -6.17, "orbital_gap_eV": 5.32, "zero_point_energy_kJ_per_mol": 323.7, "entropy_at_298_K_J_per_mol_K": 465, "strongest_harmonic_infrared_bands_[cm⁻¹,km/mol]": [[348, 275], [1450, 267], [1512, 342], [1563, 379], [1662, 662]], "atoms_Å": "Ba 0.000 0.000 0.000; O 0.430 1.538 -1.579; H 0.781 2.217 -2.151; C 1.378 0.725 4.603; C 1.397 0.058 3.254; O 0.546 0.466 2.419; C 2.345 -0.953 3.028; C 2.507 -1.689 1.844; C 3.581 -2.743 1.805; O 1.825 -1.549 0.793; H 0.384 0.615 5.042; H 1.551 1.796 4.470; H 2.123 0.323 5.287; H 3.010 -1.189 3.846; H 4.125 -2.831 2.744; H 3.128 -3.705 1.557; H 4.282 -2.504 1.002"}}, {"species": "Hacac", "name": "acetylacetone (enol)", "formula": "C5H8O2", "smiles": "CC(=O)/C=C(/C)O", "spin": "singlet"}], "run_times": ["search over shapes, conformers and spins, with the learned potential OrbMol-v2, 4 runs (3 to 29 atoms): 13 to 118 s each on 4 vCPUs (AMD EPYC, Intel Xeon).", "PBE0-D3(BJ) relaxations and vibrations, in the DFT code (29 atoms): 373 s on 16 vCPUs (AMD EPYC).", "single points in four functionals, with PBE0's charges and bond orders, in the DFT code (29 atoms): 182 s on 16 vCPUs (AMD EPYC).", "PBE0-D3(BJ) relaxations and vibrations, in the DFT code, 2 runs (3 to 15 atoms): 7 to 47 s each on 4 vCPUs (AMD EPYC).", "single points in four functionals, with PBE0's charges and bond orders, in the DFT code, 2 runs (3 to 15 atoms): 13 to 66 s each on 4 vCPUs (AMD EPYC).", "PBE0-D3(BJ) relaxations and vibrations, in the DFT code (17 atoms): 361 s on 8 vCPUs (AMD EPYC).", "single points in four functionals, with PBE0's charges and bond orders, in the DFT code (17 atoms): 123 s on 8 vCPUs (AMD EPYC).", "PBE0 single points without and with spin–orbit coupling, in the DFT code (29 atoms): 35 s on 16 vCPUs (AMD EPYC).", "CCSD(T) in a triple-zeta basis, and MP2 in a quadruple-zeta one, in the DFT code (29 atoms): 71 s on one H200.", "PBE0 single points without and with spin–orbit coupling, in the DFT code, 2 runs (3 to 15 atoms): 3 to 7 s each on 4 vCPUs (AMD EPYC).", "CCSD(T) in a triple-zeta basis, and MP2 in a quadruple-zeta one, in the DFT code (3 atoms): 3 s on 4 vCPUs (AMD EPYC).", "PBE0 single points without and with spin–orbit coupling, in the DFT code (17 atoms): 14 s on 8 vCPUs (AMD EPYC).", "CCSD(T) in a triple-zeta basis, and MP2 in a quadruple-zeta one, in the DFT code (17 atoms): 453 s on 32 vCPUs (AMD EPYC).", "CCSD(T) in a triple-zeta basis, and MP2 in a quadruple-zeta one, in the DFT code (15 atoms): 54 s on 16 vCPUs (AMD EPYC).", "search for the saddle point, with the learned potential OrbMol-v2 (32 atoms): 591 s on 4 vCPUs (Intel Xeon)."]}